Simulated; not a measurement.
{"formula": "RhPtGe2", "space_group": "Pmn2_1", "property": "Bader charges", "method": {"name": "r²SCAN, with Bader's analysis of the density", "program": "our DFT code", "known_error": "In our tests on over 100 crystals, our DFT code's and VASP's mean charges of an element differed by 0.01 e in the median, and by about 0.3 e at most, in perchlorates, where our DFT code's match a calculation with all the electrons."}, "notes": ["A Bader charge is not an oxidation state: in a salt it's usually smaller, and in an alloy it also counts how the atoms share the space.", "Our own script averages the atoms' charges, and gives any maximum of the density on a bond between two like atoms of a non-metal or metalloid to those atoms.", "Electrons between the atoms, as in an electride, count as an atom's unless the density has a maximum there.", "The values leave out spin–orbit coupling."], "values": {"mean_charges_e": {"Rh": -0.36, "Pt": -0.72, "Ge": 0.54}, "mean_basin_volumes_Å3": {"Rh": 16.5, "Pt": 19.1, "Ge": 13.6}}, "structure": {"cell": {"a": 3.629, "b": 5.554, "c": 6.24}, "sites": [["Rh", "2a", 0, 0.2505, 0], ["Pt", "2a", 0, 0.7481, 0.1002], ["Ge", "2a", 0, 0.0597, 0.3799], ["Ge", "2a", 0, 0.5639, 0.7167]], "relaxed_in": "r²SCAN", "starting_structure": "a calculated one from the Open Quantum Materials Database"}, "ground_state": {"method": "r²SCAN", "program": "our DFT code", "energy_above_hull_meV_per_atom": 0, "magnetic_order": "none"}, "run_times": {"this_property": ["Our DFT code, r²SCAN single point with Bader charges (8 atoms, 672 k-points): 51 s on 4 vCPUs (AMD EPYC)."]}}